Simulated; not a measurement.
{"formula": "Ti(PO4)F", "space_group": "C2/c", "property": "electric field gradients and quadrupole couplings", "method": {"name": "r²SCAN", "program": "dft", "known_error": "In our tests on 74 crystals, 83 quadrupole couplings of various elements lay typically 10% from the measured ones, and within 25% four times in five, though small ones can be far off."}, "notes": ["The gradients are for atoms at rest. Vzz is the tensor's principal value of largest size. A coupling is the size of eQVzz/h, for the isotope's tabulated quadrupole moment Q (Stone, IAEA, INDC(NDS)-0833, 2021). A site's number counts its element's sites in the structure's order.", "The remaining notes are on the crystal's structure and ground state.", "In a wide-gap oxide of Ti, V, Nb, Ta, Mo or W, the gap in r²SCAN is typically 0 to 15% below the measured edge of absorption, by our tests."], "caution": "Some of these results are doubtful; see the notes after them.", "structure": {"cell": {"a": 7.334, "b": 7.123, "c": 7.317, "beta": 118.73}, "sites": [["Ti", "4c", 0.25, 0.25, 0], ["P", "4e", 0, 0.1286, 0.25], ["O", "8f", 0.1034, 0.2538, 0.1567], ["O", "8f", 0.1644, -0.0027, 0.9199], ["F", "4e", 0, 0.6685, 0.25]], "relaxed_in": "r²SCAN", "starting_structure": "a calculated one from the Materials Project"}, "values": {"sites": {"Ti": {"Vzz_1e21_V_per_m2": 7.5, "asymmetry": 0.17, "Vzz_axis": "towards a neighbouring F", "isotope": "49Ti", "quadrupole_coupling_size_MHz": 44.8, "highest_NQR_line_MHz": 9.57}, "P": {"Vzz_1e21_V_per_m2": -1.16, "asymmetry": 0.94}, "O1": {"Vzz_1e21_V_per_m2": 9.23, "asymmetry": 0.13, "isotope": "17O", "quadrupole_coupling_size_MHz": 5.71, "highest_NQR_line_MHz": 1.71}, "O2": {"Vzz_1e21_V_per_m2": 9.12, "asymmetry": 0.22, "isotope": "17O", "quadrupole_coupling_size_MHz": 5.65, "highest_NQR_line_MHz": 1.68}, "F": {"Vzz_1e21_V_per_m2": 9.64, "asymmetry": 0.27}}}, "ground_state": {"method": "r²SCAN", "program": "dft", "energy_above_hull_meV_per_atom": 0, "magnetic_order": "none"}, "notes_on_the_results": {"notes": ["Where the asymmetry is near 1, Vzz's sign and axis say little."]}, "run_times": {"this_property": ["r²SCAN single point with electric field gradients (14 atoms, 243 k-points): 14 s on 4 vCPUs (AMD EPYC)."]}}